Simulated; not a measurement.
{"formula": "MgCu2", "space_group": "Fd-3m", "property": "relaxed structure and ground state", "method": {"name": "RPBE", "program": "dft", "in_general": "The crystal is relaxed with density functional theory in a plane-wave PAW code, using RPBE, a GGA functional, with spin. DFT starts from a learned potential's guess (PET-MAD or PET-OMat) where that lies near the starting structure, and from the starting structure too where the guess goes far. A few collinear magnetic orders are tried wherever a moment survives, and the relaxation keeps the starting symmetry unless such an order lowers it. All this is at 0 K, for perfectly ordered crystals, without zero-point energy, spin–orbit coupling, a Hubbard U or long-range dispersion forces."}, "structure": {"origin_choice": 2, "cell": {"a": 7.126}, "sites": [["Mg", "8a", 0.125, 0.125, 0.125], ["Cu", "16d", 0.5, 0.5, 0.5]], "relaxed_in": "RPBE", "starting_structure": "a measured one from the Crystallography Open Database", "before_relaxation": {"space_group": "Fd-3m", "origin_choice": 2, "cell": {"a": 7.021}, "sites": [["Mg", "8a", 0.125, 0.125, 0.125], ["Cu", "16d", 0.5, 0.5, 0.5]]}}, "values": {"volume_Å3_per_atom": 15.08, "density_g_per_cm3": 5.56, "formation_energy_eV_per_atom": -0.146, "band_gap_eV": 0.0, "magnetic_order": "none"}, "measured": ["Measured at an unlisted temperature: a = 7.021 Å (Zeitschrift für Metallkunde 43, 396, 1952; COD 1524810). The relaxed volume is 4.5% larger."], "notes_on_the_results": {"notes": ["Relaxed MgCu₂: space group Fd-3m, 6 atoms in the primitive cell, 15.08 Å³ per atom, 5.56 g/cm³", "Neighbours: Mg has 12 Cu at 2.95 Å and 4 Mg at 3.09 Å. Cu has 6 Cu at 2.52 Å and 6 Mg at 2.95 Å [icosahedron].", "Formation energy: −0.146 eV per atom, from hcp Mg (space group P6_3/mmc) and fcc Cu (space group Fm-3m).", "Magnetism: no moments. No lower state came from starting with parallel spins.", "Band gap (RPBE): none, so it is a metal. The density of states at the Fermi level, averaged over about 0.1 eV, is 0.41 per eV per atom."]}, "run_times": {"this_calculation": ["RPBE single point, 5 runs (6 atoms): from 3 s (7×7×7 k-mesh, light settings) to 9 s (7×7×7 k-mesh, spin-polarised, light settings) on 4 vCPUs (AMD EPYC), summing to 29 s.", "RPBE relaxation (6 atoms, 432 k-points, 5 steps): 14 s on 4 vCPUs (AMD EPYC).", "RPBE single point with band energies (6 atoms, 8×8×8 k-mesh, bands at 96 k-points): 9 s on 4 vCPUs (AMD EPYC).", "Together these used 3.5 vCPU-minutes."]}}